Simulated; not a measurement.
{"material": "amorphous SiO₂/largely crystalline HfO₂ with an oxide layer of 75% Pm and 25% Pb", "family": "dipole layers between amorphous silica and largely crystalline hafnia", "design": {"dopant": "Pm", "codopant": "Pb", "share": 25}, "added_cations_1e14_per_cm2": {"Pb": 1.81, "Pm": 5.44}, "method": "Learned potentials made this structure. NEP89 quenched the two films, and PET-MAD relaxed them, and then, with every mass set to 25 u, melted the middle of the stack at 5000 K, held it at 3200 K for 4.5 ps, cooled it to 1400 K in 9 ps and then to 100 K, and relaxed it. r²SCAN in our DFT code at 500 eV (PAW, Γ point, dipole correction) then relaxed it for up to 12 steps, towards 0.12 eV/Å. Atoms tagged 0 stayed where the potentials put them, and those tagged 2 moved as one body. The undoped stacks' and crystalline oxides' values were calculated beforehand in our DFT code, with the same PAW files. A threshold shift is the vacuum step of a blank, which is the same stack with a layer of HfO₂, less this stack's. The learned potential is poor for open 4f shells, so it melted La in place of Pm, and only the DFT relaxation tells the two apart. There Pm is trivalent, with its 4f electrons held in the core, so their levels are left out of the gap.", "check_against_measurements": "This method missed its check: for six elements, differences between mean shifts were 0.32 V off, where 0.25 was allowed and predicting no change gives 0.44. That supports a large change's direction, and not its size. The other quantities are unchecked. No measured shift was compared for Pb. No measured shift was compared for Pm.", "limits": "There is no silicon channel, gate metal or fixed charge, and the layer was put at the interface by hand. The potentials have no explicit long-range electrostatics. PET-MAD's energies favour large dipoles more than r²SCAN's do, so it probably exaggerates differences between layers. The slab's free faces can set its gap. The melt's height is fixed by an assumed volume for each oxide, which the added thickness mostly repeats.", "note": "This is one small glass. Its step scatters from glass to glass by 0.6 to 1.2 V, depending on the layer, so only the mean of many is a prediction. A state's shares are as our DFT code divides it among the atoms, and another division would give other shares.", "caution": "Some of these results are doubtful; see the notes after them.", "zero_of_the_shifts": "The blank only adds HfO₂ to HfO₂, which should shift nothing, yet its vacuum step lies 0.26 ± 0.05 V from that of the stack with no layer, for an unknown cause. So the zero of these shifts is unsure by about that much, and those from the blank were mostly more negative than the measured ones.", "threshold_shift_of_all_cells_V": {"mean": -0.621, "standard_error": 0.069, "cells": 128, "mean_from_the_stack_with_no_layer": -0.356}, "r2SCAN": {"vacuum_step_hafnia_less_silica_eV": -0.655, "slab_gap_eV": 4.159, "highest_filled_state_shares": {"O": 0.96, "Si": 0.0, "Hf": 0.04, "Pm": 0.0, "Pb": 0.0}, "lowest_empty_state_shares": {"O": 0.55, "Si": 0.01, "Hf": 0.3, "Pm": 0.13, "Pb": 0.01}, "threshold_shift_V": -0.916, "largest_force_left_eV_per_angstrom": 0.107, "dopants": {"Pb": {"effective_coordination_number": 3.43, "oxygen_bond_angstrom": 2.328, "share_of_its_oxygens_on_Si": 0.86, "share_of_its_oxygens_on_Hf": 0.29}, "Pm": {"effective_coordination_number": 5.51, "oxygen_bond_angstrom": 2.385, "share_of_its_oxygens_on_Si": 0.26, "share_of_its_oxygens_on_Hf": 0.74}}, "Si_O_Si_bridges": 43, "oxygens_on_one_Si": 10, "O_O_bonds": 0}, "structure_from_the_learned_potentials": {"cell_angstrom": [10.5, 10.5, 29.0], "elements": "O Si Si O O Si Si O O Si O O O O O O Si Si O O O O O Si O O O O O Si O O Si Si Si O O O O O Si O Si O O Si O Si O O O O O O Si Si Si O Si O Si O O O O O Si Si Si O O O O O O O Hf O O Hf Hf O Hf O Hf O O Hf O O O Hf O O Hf O Hf O O Hf O O O O Hf O O O Hf Hf O O O Hf O Hf O Hf O O O Hf O Hf O Hf O O O Hf O O Hf O O Hf O Hf O O O Hf O O Pm O O Pm Pm Pb O Pm Pb O O Pm O O O O O Pm O", "tags": "0111011010010010000011001111000001011000110100110100011000110100110110001221211212112121121222211112112222122112222121112112211212111221221121221111111111111111111", "positions_angstrom": [[3.617, 1.126, 7.153], [0.214, 1.755, 11.414], [8.038, 0.65, 11.638], [7.988, 0.948, 10.019], [2.63, 7.328, 5.326], [6.312, 4.55, 11.003], [3.004, 2.096, 11.27], [6.095, 4.151, 5.563], [8.636, 7.464, 13.184], [1.507, 3.139, 5.949], [9.418, 0.23, 5.78], [1.341, 8.008, 9.478], [2.141, 4.634, 5.71], [0.182, 6.115, 5.772], [6.107, 3.257, 9.998], [10.441, 2.784, 5.617], [6.279, 2.517, 5.754], [1.749, 6.162, 6.102], [7.219, 9.412, 6.632], [8.988, 1.961, 7.703], [4.306, 1.542, 12.117], [9.497, 1.052, 12.219], [2.459, 2.173, 5.052], [8.832, 9.543, 6.733], [4.771, 1.9, 17.247], [4.471, 8.397, 10.796], [9.232, 7.862, 10.405], [2.738, 9.068, 13.052], [9.32, 8.074, 6.336], [2.61, 7.685, 8.422], [4.846, 8.746, 6.093], [6.202, 2.205, 7.352], [6.778, 5.261, 6.554], [9.115, 8.4, 11.937], [9.443, 6.507, 6.708], [0.016, 1.315, 9.815], [6.891, 1.461, 12.414], [1.699, 2.822, 7.544], [9.465, 6.393, 8.34], [7.808, 2.2, 5.302], [1.124, 8.831, 13.501], [5.714, 6.027, 10.461], [3.26, 8.761, 5.87], [0.329, 5.795, 10.469], [5.09, 1.649, 5.037], [9.194, 1.832, 6.078], [3.014, 1.658, 9.678], [3.872, 8.045, 12.297], [9.324, 9.931, 8.231], [5.646, 3.892, 12.378], [3.969, 6.852, 8.735], [2.619, 8.9, 7.347], [6.53, 4.688, 8.053], [0.164, 8.847, 12.196], [5.562, 2.302, 12.841], [3.077, 2.262, 8.18], [6.088, 8.315, 6.999], [6.265, 6.781, 6.509], [10.439, 7.09, 9.615], [1.695, 1.293, 11.882], [3.602, 1.123, 5.522], [2.903, 3.656, 11.497], [8.343, 5.433, 6.209], [1.749, 6.509, 7.71], [7.962, 9.559, 11.899], [7.827, 4.877, 11.368], [5.746, 3.326, 8.43], [9.216, 0.895, 8.943], [5.153, 7.384, 9.715], [5.972, 8.356, 8.632], [3.092, 10.142, 5.019], [4.138, 3.494, 8.28], [0.336, 8.883, 16.908], [0.348, 7.973, 21.957], [0.397, 9.724, 23.912], [3.89, 7.93, 15.863], [1.763, 9.723, 22.437], [7.6, 7.979, 17.849], [6.105, 10.107, 15.641], [7.012, 2.716, 22.456], [0.722, 8.889, 18.939], [5.6, 0.971, 21.967], [4.418, 9.471, 14.857], [4.467, 6.123, 19.632], [9.603, 4.467, 23.548], [9.94, 7.15, 19.424], [8.455, 9.72, 23.977], [10.259, 5.219, 19.867], [1.13, 2.129, 16.544], [8.123, 4.466, 22.169], [8.561, 4.652, 18.914], [7.012, 6.217, 22.455], [3.198, 9.721, 23.972], [8.457, 6.22, 23.977], [1.762, 2.722, 22.434], [9.441, 9.749, 19.493], [8.093, 8.101, 19.708], [6.254, 5.016, 17.822], [5.386, 2.24, 14.461], [7.015, 9.718, 22.451], [2.054, 9.413, 20.364], [7.066, 9.79, 20.376], [5.642, 2.716, 23.928], [5.596, 4.466, 21.969], [1.761, 6.223, 22.437], [2.878, 7.973, 22.153], [1.79, 6.029, 20.377], [8.126, 7.968, 22.164], [9.602, 7.969, 23.547], [6.363, 4.523, 19.742], [7.133, 6.365, 20.357], [5.597, 7.962, 21.969], [8.456, 2.716, 23.981], [9.604, 0.969, 23.546], [5.642, 6.214, 23.928], [3.472, 7.911, 20.011], [0.346, 4.471, 21.956], [8.258, 0.943, 19.781], [7.122, 0.936, 18.164], [7.16, 6.333, 15.664], [0.399, 2.722, 23.913], [0.948, 2.24, 18.629], [7.044, 2.61, 20.339], [4.345, 4.47, 23.55], [5.641, 9.718, 23.918], [3.047, 4.619, 19.365], [2.12, 4.681, 14.754], [2.88, 0.97, 22.151], [9.735, 2.192, 19.428], [4.345, 7.969, 23.55], [4.697, 9.065, 19.062], [4.66, 3.43, 19.599], [1.284, 0.149, 16.203], [2.876, 4.475, 22.153], [0.398, 6.22, 23.914], [8.063, 4.855, 16.895], [0.351, 0.976, 21.955], [4.346, 0.969, 23.548], [1.4, 0.281, 18.284], [2.166, 2.762, 20.111], [8.129, 0.968, 22.161], [6.424, 1.524, 16.326], [3.199, 2.721, 23.964], [3.199, 6.223, 23.969], [1.675, 6.314, 16.31], [7.731, 3.068, 16.172], [3.079, 0.34, 15.484], [4.884, 1.028, 19.504], [9.005, 7.924, 15.651], [6.636, 6.359, 13.431], [0.552, 10.016, 14.454], [1.546, 5.155, 12.502], [9.359, 4.179, 9.874], [3.328, 6.576, 12.314], [0.954, 7.427, 14.285], [3.277, 3.041, 15.681], [0.048, 3.335, 11.607], [5.142, 8.411, 13.277], [9.746, 5.936, 16.407], [3.23, 4.75, 17.393], [0.89, 4.388, 18.524], [5.419, 7.194, 17.454], [2.308, 7.656, 18.393]]}, "structure_after_r2SCAN": {"cell_angstrom": [10.5, 10.5, 29.0], "elements": "O Si Si O O Si Si O O Si O O O O O O Si Si O O O O O Si O O O O O Si O O Si Si Si O O O O O Si O Si O O Si O Si O O O O O O Si Si Si O Si O Si O O O O O Si Si Si O O O O O O O Hf O O Hf Hf O Hf O Hf O O Hf O O O Hf O O Hf O Hf O O Hf O O O O Hf O O O Hf Hf O O O Hf O Hf O Hf O O O Hf O Hf O Hf O O O Hf O O Hf O O Hf O Hf O O O Hf O O Pm O O Pm Pm Pb O Pm Pb O O Pm O O O O O Pm O", "tags": "0111011010010010000011001111000001011000110100110100011000110100110110001221211212112121121222211112112222122112222121112112211212111221221121221111111111111111111", "positions_angstrom": [[3.617, 1.126, 7.153], [0.301, 1.776, 11.388], [8.118, 0.688, 11.629], [8.037, 0.982, 10.017], [2.63, 7.328, 5.326], [6.361, 4.581, 10.958], [3.086, 2.079, 11.224], [6.095, 4.151, 5.563], [8.786, 7.52, 13.172], [1.507, 3.139, 5.949], [9.418, 0.23, 5.78], [1.346, 8.024, 9.463], [2.141, 4.634, 5.71], [0.182, 6.115, 5.772], [6.134, 3.263, 9.987], [10.441, 2.784, 5.617], [6.279, 2.517, 5.754], [1.749, 6.162, 6.102], [7.219, 9.412, 6.632], [8.988, 1.961, 7.703], [4.4, 1.564, 12.067], [9.57, 1.115, 12.202], [2.459, 2.173, 5.052], [8.832, 9.543, 6.733], [5.038, 1.864, 17.103], [4.468, 8.445, 10.722], [9.251, 7.866, 10.39], [2.846, 9.091, 12.974], [9.32, 8.074, 6.336], [2.61, 7.685, 8.422], [4.846, 8.746, 6.093], [6.202, 2.205, 7.352], [6.778, 5.261, 6.554], [9.22, 8.442, 11.907], [9.443, 6.507, 6.708], [0.066, 1.316, 9.795], [6.978, 1.51, 12.396], [1.699, 2.822, 7.544], [9.465, 6.393, 8.34], [7.808, 2.2, 5.302], [1.245, 8.857, 13.408], [5.753, 6.054, 10.436], [3.26, 8.761, 5.87], [0.375, 5.816, 10.487], [5.09, 1.649, 5.037], [9.194, 1.832, 6.078], [3.057, 1.605, 9.65], [3.937, 8.056, 12.227], [9.324, 9.931, 8.231], [5.716, 3.939, 12.34], [3.969, 6.852, 8.735], [2.619, 8.9, 7.347], [6.53, 4.688, 8.053], [0.284, 8.86, 12.1], [5.644, 2.351, 12.778], [3.077, 2.262, 8.18], [6.088, 8.315, 6.999], [6.265, 6.781, 6.509], [10.46, 7.092, 9.614], [1.776, 1.303, 11.86], [3.602, 1.123, 5.522], [3.013, 3.65, 11.368], [8.343, 5.433, 6.209], [1.749, 6.509, 7.71], [8.068, 9.601, 11.894], [7.887, 4.895, 11.291], [5.746, 3.326, 8.43], [9.251, 0.901, 8.936], [5.158, 7.391, 9.696], [5.972, 8.356, 8.632], [3.092, 10.142, 5.019], [4.138, 3.494, 8.28], [0.538, 8.944, 16.74], [0.7, 8.045, 21.687], [0.749, 9.796, 23.642], [4.297, 7.831, 15.759], [2.115, 9.794, 22.167], [7.936, 8.066, 17.606], [6.367, 10.159, 15.409], [7.363, 2.788, 22.186], [1.011, 8.922, 18.726], [5.952, 1.042, 21.697], [4.668, 9.424, 14.773], [4.794, 6.176, 19.317], [9.955, 4.538, 23.278], [10.236, 7.196, 19.198], [8.807, 9.792, 23.708], [10.601, 5.275, 19.613], [1.457, 2.198, 16.32], [8.475, 4.537, 21.899], [8.897, 4.684, 18.689], [7.363, 6.288, 22.185], [3.55, 9.792, 23.702], [8.809, 6.292, 23.707], [2.114, 2.793, 22.165], [9.759, 9.788, 19.372], [8.401, 8.166, 19.472], [6.578, 4.994, 17.591], [5.491, 2.325, 14.395], [7.367, 9.79, 22.181], [2.407, 9.47, 20.087], [7.342, 9.88, 20.103], [5.993, 2.788, 23.658], [5.948, 4.537, 21.699], [2.113, 6.294, 22.167], [3.229, 8.045, 21.883], [2.137, 6.083, 20.116], [8.478, 8.04, 21.894], [9.953, 8.04, 23.277], [6.687, 4.543, 19.51], [7.45, 6.426, 20.081], [5.949, 8.033, 21.699], [8.808, 2.787, 23.711], [9.956, 1.041, 23.276], [5.994, 6.286, 23.658], [3.772, 7.958, 19.702], [0.698, 4.543, 21.686], [8.625, 0.996, 19.554], [7.45, 0.972, 17.938], [7.486, 6.343, 15.537], [0.751, 2.794, 23.643], [1.282, 2.316, 18.396], [7.39, 2.644, 20.074], [4.696, 4.542, 23.28], [5.993, 9.79, 23.648], [3.4, 4.642, 19.129], [2.37, 4.664, 14.554], [3.232, 1.042, 21.881], [10.045, 2.265, 19.112], [4.697, 8.041, 23.28], [5.03, 9.072, 18.753], [4.982, 3.434, 19.397], [1.483, 0.199, 16.021], [3.228, 4.546, 21.884], [0.749, 6.292, 23.644], [8.394, 4.818, 16.681], [0.703, 1.048, 21.686], [4.698, 1.04, 23.278], [1.608, 0.346, 18.083], [2.421, 2.87, 19.917], [8.48, 1.04, 21.891], [6.671, 1.542, 16.133], [3.551, 2.793, 23.694], [3.551, 6.295, 23.699], [1.964, 6.234, 16.136], [8.027, 3.051, 15.929], [3.292, 0.266, 15.365], [5.397, 0.995, 19.256], [9.351, 7.856, 15.525], [6.806, 6.385, 13.385], [0.663, 10.069, 14.314], [1.726, 5.092, 12.395], [9.439, 4.185, 9.852], [3.355, 6.602, 12.217], [1.089, 7.476, 14.242], [3.518, 3.038, 15.573], [0.177, 3.362, 11.568], [5.26, 8.382, 13.14], [10.102, 5.893, 16.225], [3.552, 4.704, 17.145], [1.228, 4.476, 18.247], [5.834, 7.17, 17.291], [2.558, 7.672, 18.122]]}, "notes_on_the_results": {"known_limit": "Where our DFT code holds a lanthanide's 4f shell in the core, it uses pslibrary's PAW files with an added f projector. That projector was set by agreement with VASP, so a repeat in VASP isn't wholly independent. "}, "run_times": ["melt and quench of 2 cells with the learned potential PET-MAD, 64 runs (163 atoms): 2,333 to 4,987 s each on 4 vCPUs (AMD EPYC, Intel Xeon).", "r²SCAN relaxation in our DFT code, 128 runs (163 atoms): 156 to 1,598 s each on 16 vCPUs (AMD EPYC, Intel Xeon).", "HSE06 single point in our DFT code, 4 runs (163 atoms): 1,265 to 1,348 s each on 16 vCPUs (AMD EPYC, Intel Xeon)."]}